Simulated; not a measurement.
{"formula": "SrCoGa", "space_group": "P4/nmm", "property": "Bader charges", "method": {"name": "r²SCAN+rVV10, with Bader's analysis of the density", "program": "our DFT code", "known_error": "In our tests on over 100 crystals, our DFT code's and VASP's mean charges of an element differed by 0.01 e in the median, and by about 0.3 e at most, in perchlorates, where our DFT code's match a calculation with all the electrons."}, "notes": ["A Bader charge is not an oxidation state: in a salt it's usually smaller, and in an alloy it also counts how the atoms share the space.", "Our own script averages the atoms' charges, and gives any maximum of the density on a bond between two like atoms of a non-metal or metalloid to those atoms.", "Electrons between the atoms, as in an electride, count as an atom's unless the density has a maximum there.", "The remaining notes are on the crystal's structure and ground state.", "r²SCAN puts the magnetic metals Cr, Fe and Co too low in energy beside many of their compounds, so one that has been made can seem unstable, most of all where that element is among its competing phases.", "r²SCAN+rVV10 can give a metal moments that are too large, or that the real one lacks, and can choose the wrong order."], "caution": "The crystal's structure or ground state is in some doubt; see the notes after the results.", "values": {"mean_charges_e": {"Sr": 1.24, "Co": -0.39, "Ga": -0.85}, "mean_basin_volumes_Å3": {"Sr": 22.2, "Co": 17.1, "Ga": 28.4}}, "structure": {"origin_choice": 2, "cell": {"a": 4.393, "c": 7.01}, "sites": [["Sr", "2c", 0.25, 0.25, 0.3174], ["Co", "2a", 0.75, 0.25, 0], ["Ga", "2c", 0.25, 0.25, 0.8429]], "relaxed_in": "r²SCAN+rVV10", "starting_structure": "a calculated one from the Alexandria database"}, "ground_state": {"method": "r²SCAN+rVV10", "program": "our DFT code", "energy_above_hull_meV_per_atom": 150, "magnetic_order": "antiferromagnetic"}, "notes_on_the_results": {"notes": ["The remaining notes are on the crystal's structure and ground state.", "The crystal's strongest bonds, judged by their lengths, formed layers before its relaxation, and now form a three-dimensional network."]}, "run_times": {"this_property": ["Our DFT code, r²SCAN+rVV10 single point with Bader charges (6 atoms, 640 k-points, spin-polarised): 1.8 min on 4 vCPUs (AMD EPYC)."]}}